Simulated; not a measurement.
{"formula": "LaPt3Au9", "space_group": "C2/m", "property": "optical response and colour of a metal", "method": {"name": "r²SCAN", "program": "dft", "known_error": "In our tests on 21 metals, its reflectance near 633 nm missed the measured one by 4 percentage points in the median, but by 19 to 28 in copper, TiN and AuAl₂, and in an earlier test by 38 in VN."}, "notes": ["The spectrum is that of independent particles, without local fields or spin–orbit coupling. The free electrons' damping isn't calculated, but taken as 0.1 eV. The transitions between bands are smeared by 0.1 eV, and their lifetimes, which would smooth peaks and dips, are left out.", "A reflectance is a flat surface's at normal incidence, and the colour is that of its mirror reflection in daylight. They and ε are means over polarisations. The film is free-standing and has that mean ε, and the sunlight is AM1.5G. The sphere is far smaller than the wavelength, and a value for a range is a mean over photon energy.", "r²SCAN puts the filled d bands of Au too high, so any transitions from them begin too low, in a true metal by some tenths of an eV. r²SCAN misplaces the f levels of La, so the transitions from or to them are unreliable.", "The lowest plasmon is taken as the first energy at which ε₁ rises through zero with an ε₂ under 2, or under 5 if that zero is sharp."], "structure": {"cell": {"a": 5.689, "b": 13.029, "c": 7.101, "beta": 112.06}, "sites": [["La", "2a", 0, 0, 0], ["Pt", "2c", 0, 0, 0.5], ["Pt", "4e", 0.25, 0.25, 0], ["Au", "2d", 0, 0.5, 0.5], ["Au", "8j", 0.1084, 0.3912, 0.2162], ["Au", "8j", 0.1531, 0.1716, 0.3374]], "relaxed_in": "r²SCAN", "starting_structure": "a calculated one from the Alexandria database"}, "values": {"unscreened_plasma_energy_of_free_electrons_eV": 4.08, "least_unscreened_plasma_energy_over_polarisations_eV": 3.36, "polarisation_of_plasmon_and_onset": "in the direction in which the crystal conducts best", "lowest_plasmon_eV": null, "interband_onset_eV": null, "reflectance_percent": {"450 nm": 54, "550 nm": 55, "633 nm": 57, "650 nm": 57}, "permittivity_at_633_nm": {"ε1": -2.2, "ε2": 22}, "interband_ε2": {"0.5 eV": 49, "0.75 eV": 44, "1 eV": 35, "1.25 eV": 29, "1.5 eV": 25, "2 eV": 21, "3 eV": 13, "5 eV": 6.2}, "plasmonic_quality_−ε1/ε2_at_633_nm": 0.1, "colour_CIELAB": {"L*": 79, "a*": 1, "b*": 2, "C*": 2}, "sunlight_absorbed_by_an_opaque_piece_percent": 40, "daylight_through_a_10_nm_film_percent": 23, "width_of_hyperbolic_range_eV": 0.0, "absorption_of_a_small_sphere_in_water_um2_per_um3": {"400 to 700 nm": 16, "700 to 1350 nm": 5.0}, "mean_interband_ε2_from_800_to_2500_nm": 35}, "ground_state": {"method": "r²SCAN", "program": "dft", "energy_above_hull_meV_per_atom": 49, "magnetic_order": "none"}, "notes_on_the_results": {"notes": ["The free electrons' plasma energy is 4.08 eV (4.5 nearly perpendicular to the ab plane, 4.3 along b and 3.4 at 8° from a). The plasmon is given for light polarised in the direction in which the crystal conducts best. That polarisation's ε₁ first rises through zero at 6.89 eV, but with an ε₂ of 4.0 that is too damped to count as a plasmon. With such a loss a zero counts only if its width is under a fifth of its energy, and this one's width is more than that energy. That polarisation has no plasmon up to 24 eV.", "For light polarised in the direction in which the crystal conducts best, the ε₂ of the transitions between bands is already over 1 at 0.3 eV, the lowest energy that is looked at, so no onset is given.", "At 633 nm, by axis, ε is −3.7 + 18i nearly perpendicular to the ab plane, −3.2 + 17i along b and 0.37 + 30i at 3° from a. Depending on the polarisation, the reflectance runs from 55 to 60%, a contrast of 5 points.", "The absorption of a small sphere of it in water has no strong, clear peak between 0.5 and 5 eV, but rises to 77 μm² per μm³ by 5 eV. The sphere's plasmon needs ε₁ near −3.5 and a small ε₂.", "From 0.63 eV to 1.97 eV, ε₁ is negative for one polarisation and positive for another, and that is the widest of several such stretches. But to count as hyperbolic it has to be larger in size than ε₂ in both, and no such range is 0.05 eV wide. Within that stretch it comes nearest at 0.84 eV, where ε is −22 + 50i along b and 13 + 36i along a."]}, "run_times": {"this_property": ["r²SCAN single point with independent-particle optics (13 atoms, 240 k-points, 217 bands, k·p interpolation between the k-points): 72 s on 16 vCPUs (AMD EPYC)."]}}